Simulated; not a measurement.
{"formula": "CsSnAsBr6", "space_group": "P312", "property": "effective masses", "method": {"name": "r²SCAN+rVV10 without spin–orbit coupling or phonons, as the bare bands' conductivity masses, averaged over each edge's carriers at 300 K", "program": "The DFT code and BoltzTraP2 26.3.1", "known_error": "We have no test on bands as narrow as its holes', whose masses depend strongly on the functional, and whose real carriers often hop as small polarons, while in our tests the electrons' masses of 12 semiconductors were 8% off HSE06's."}, "notes": ["A carrier's mass is the harmonic mean over directions.", "The distance to the next band is the least at one k-point, among the states within 0.1 eV of the edge.", "A density-of-states mass gives the effective density of states at 300 K, and can lie under the conductivity mass where a band isn't parabolic.", "Spin–orbit coupling on its heavy atoms can change the masses markedly.", "Coordinates of k are in the reciprocal axes of the conventional cell.", "The remaining notes are on the crystal's structure and ground state.", "The gap of a halide in r²SCAN+rVV10 is typically 25 to 35% too narrow, by our tests."], "values": {"electron_mass_mₑ": 1.0, "electron_masses_by_direction_mₑ": {"in the ab plane": 0.87, "along c": 1.6}, "electron_density_of_states_mass_mₑ": 0.89, "effective_density_of_conduction_states_at_300_K_per_cm3": 2.1e+19, "conduction_bottom_at": "A", "distance_to_the_next_conduction_band_eV": 0.26, "hole_mass_mₑ": 18, "hole_masses_by_direction_mₑ": {"in the ab plane": 17, "along c": 23}, "hole_density_of_states_mass_mₑ": 19, "effective_density_of_valence_states_at_300_K_per_cm3": 2.1e+21, "valence_top_at": "near k = (0.18, 0.18, 0.45)", "distance_to_the_next_valence_band_eV": 0.66}, "structure": {"cell": {"a": 7.264, "c": 7.905}, "sites": [["Cs", "1a", 0, 0, 0], ["Sn", "1d", "1/3", "2/3", 0.5], ["As", "1f", "2/3", "1/3", 0.5], ["Br", "6l", 0.3805, 0.0325, 0.7014]], "relaxed_in": "r²SCAN+rVV10", "starting_structure": "a calculated one from the Alexandria database"}, "ground_state": {"method": "r²SCAN+rVV10", "program": "dft", "energy_above_hull_meV_per_atom": 120, "magnetic_order": "none"}, "run_times": {"this_property": ["r²SCAN+rVV10 single point with band energies, 3 runs (9 atoms, 48 k-points): from 12 s (bands at 1 k-point) to 22 s (bands at 29 k-points) on 4 vCPUs (Intel Xeon), summing to 56 s.", "r²SCAN+rVV10 single point with band energies, 3 runs (9 atoms, 48 k-points): from 25 s (bands at 136 k-points) to 61 s (bands at 320 k-points) on 16 vCPUs (Intel Xeon), summing to 1.9 min.", "BoltzTraP2, band interpolation and Boltzmann transport (9 atoms, 4 bands, 158 irreducible k-points): 6 s on 4 vCPUs (AMD EPYC).", "Together these used 35 vCPU-minutes."]}}